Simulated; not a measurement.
{"formula": "BaPt6Ga4", "space_group": "P-6m2", "property": "electric field gradients and quadrupole couplings", "method": {"name": "r²SCAN", "program": "dft", "known_error": "These runs use's own PAW data, which differ from the ground state's."}, "notes": ["The gradients are for atoms at rest. Vzz is the tensor's principal value of largest size. A coupling is the size of eQVzz/h, for the isotope's tabulated quadrupole moment Q (Stone, IAEA, INDC(NDS)-0833, 2021). A site's number counts its element's sites in the structure's order.", "Spin–orbit coupling is left out, which can move the gradients at and beside Pt. In our tests it moved some heavy elements' by next to nothing, and Bi's in Bi₂Se₃ by over half."], "caution": "Some of these results are doubtful; see the notes after them.", "structure": {"cell": {"a": 7.371, "c": 4.007}, "sites": [["Ba", "1a", 0, 0, 0], ["Pt", "3j", 0.5328, 0.4672, 0], ["Pt", "3k", 0.2025, 0.7975, 0.5], ["Ga", "1c", "1/3", "2/3", 0], ["Ga", "3k", 0.7989, 0.2011, 0.5]], "relaxed_in": "r²SCAN", "starting_structure": "a calculated one from the Alexandria database"}, "values": {"sites": {"Ba": {"Vzz_1e21_V_per_m2": -3.26, "asymmetry": 0.0, "isotope": "137Ba", "quadrupole_coupling_size_MHz": 18.6, "highest_NQR_line_MHz": 9.31}, "Pt1": {"Vzz_1e21_V_per_m2": -5.01, "asymmetry": 0.01, "Vzz_axis": "at right angles to c (towards a neighbouring Ga)"}, "Pt2": {"Vzz_1e21_V_per_m2": 9.88, "asymmetry": 0.58, "Vzz_axis": "along c"}, "Ga1": {"Vzz_1e21_V_per_m2": 0.84, "asymmetry": 0.0, "isotope": "69Ga", "quadrupole_coupling_size_MHz": 3.49, "highest_NQR_line_MHz": 1.75}, "Ga2": {"Vzz_1e21_V_per_m2": 6.25, "asymmetry": 0.69, "isotope": "69Ga", "quadrupole_coupling_size_MHz": 25.8, "highest_NQR_line_MHz": 13.9}}}, "ground_state": {"method": "r²SCAN", "program": "dft", "energy_above_hull_meV_per_atom": 38, "magnetic_order": "none"}, "notes_on_the_results": {"notes": ["At Pt1, a coarser mesh of k-points changes the gradient by 6%.", "By Löwdin's projections in the DFT code, Pt1's d orbitals hold 9.02 electrons, and dxy + dx²−y² − (dxz + dyz)/2 − dz² is +0.02, with z along the axis of Vzz; Pt2's d orbitals hold 9.05 electrons, and dxy + dx²−y² − (dxz + dyz)/2 − dz² is −0.05, with z along the axis of Vzz. These counts move charge from anions to cations, so they compare only between sites with like neighbours, and to about 0.03 electron. A positive imbalance makes Vzz more positive, but uneven p orbitals, which aren't counted, often outweigh it.", "The gradient at Pt1 and Pt2 is what is left of large parts that cancel.", "At Ba, Ga1 and Ga2, a coarser mesh of k-points may change the gradient by up to a quarter, or by 0.04 × 10²¹ V/m² where it is small.", "We haven't compared a gradient at Pt1 and Pt2 with measurement, so the known error doesn't cover it."]}, "run_times": {"this_property": ["r²SCAN single point with electric field gradients (11 atoms, 1,296 k-points): 72 s on 4 vCPUs (Intel Xeon).", "r²SCAN single point with electric field gradients on a coarser k-mesh as a check (11 atoms, 588 k-points): 51 s on 4 vCPUs (Intel Xeon).", "r²SCAN single point (11 atoms, 588 k-points): 37 s on 4 vCPUs (AMD EPYC).", "Together these used 11 vCPU-minutes."]}}